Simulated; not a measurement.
{"formula": "BaYZn2Ge2", "space_group": "P6_3/mmc", "property": "optical response and colour of a metal", "method": {"name": "r²SCAN", "program": "dft", "known_error": "In our tests on 21 metals, its reflectance near 633 nm missed the measured one by 4 percentage points in the median, but by 19 to 28 in copper, TiN and AuAl₂, and in an earlier test by 38 in VN."}, "notes": ["The spectrum is that of independent particles, without local fields or spin–orbit coupling. The free electrons' damping isn't calculated, but taken as 0.1 eV. The transitions between bands are smeared by 0.1 eV, and their lifetimes, which would smooth peaks and dips, are left out.", "A reflectance is a flat surface's at normal incidence, and the colour is that of its mirror reflection in daylight. They and ε are means over polarisations. The film is free-standing and has that mean ε, and the sunlight is AM1.5G. The sphere is far smaller than the wavelength, and a value for a range is a mean over photon energy. The dip is the lowest clear local minimum from 390 to 750 nm, and its place is only rough.", "These are the figures of the magnetic order that is given, and can change much with that order. The plasma energy and colour can be far off if the moments are false.", "The lowest plasmon is taken as the first energy at which ε₁ rises through zero with an ε₂ under 2, or under 5 if that zero is sharp. The strongest peak of energy loss can lie far higher."], "caution": "The crystal's structure or ground state is in some doubt; see the notes after the results.", "values": {"unscreened_plasma_energy_of_free_electrons_eV": 2.87, "least_unscreened_plasma_energy_over_polarisations_eV": 1.59, "polarisation_of_plasmon_and_onset": "across c", "lowest_plasmon_eV": 0.8, "interband_onset_eV": null, "width_of_clear_window_above_plasmon_eV": 0.0, "reflectance_percent": {"450 nm": 37, "550 nm": 45, "633 nm": 52, "650 nm": 53}, "permittivity_at_633_nm": {"ε1": -0.09, "ε2": 19}, "dip_in_reflectance": {"wavelength_nm": 460, "reflectance_percent": 37}, "interband_ε2": {"0.5 eV": 12, "0.75 eV": 2.4, "1 eV": 3.5, "1.25 eV": 10, "1.5 eV": 27, "2 eV": 17, "3 eV": 12, "5 eV": 8.5}, "plasmonic_quality_−ε1/ε2_at_633_nm": 0.01, "colour_CIELAB": {"L*": 73, "a*": 3, "b*": 9, "C*": 9}, "sunlight_absorbed_by_an_opaque_piece_percent": 53, "daylight_through_a_10_nm_film_percent": 33, "width_of_hyperbolic_range_eV": 0.07, "absorption_of_a_small_sphere_in_water_um2_per_um3": {"400 to 700 nm": 15, "700 to 1350 nm": 3.0}, "mean_interband_ε2_from_800_to_2500_nm": 9.1}, "structure": {"cell": {"a": 4.26, "c": 18.04}, "sites": [["Ba", "2b", 0, 0, 0.25], ["Y", "2a", 0, 0, 0], ["Zn", "4f", "1/3", "2/3", 0.1061], ["Ge", "4f", "1/3", "2/3", 0.609]], "relaxed_in": "r²SCAN", "starting_structure": "a calculated one, made by putting other elements into a structure from the Materials Project or the Crystallography Open Database and relaxing it with the learned potential PET-OMat"}, "ground_state": {"method": "r²SCAN", "program": "dft", "energy_above_hull_meV_per_atom": 28, "magnetic_order": "ferromagnetic"}, "notes_on_the_results": {"notes": ["The free electrons' plasma energy is 2.87 eV (3.3 across c and 1.6 along c). The plasmon is given for light polarised across c, where the crystal conducts best. With the transitions between bands, the lowest plasmon lies at 0.80 eV, where that polarisation's ε₁ rises through zero and ε₂, with the free electrons' part, is 4.3. With such a loss a zero counts only if its width is under a fifth of its energy, and this one's width is 0.13 eV, which depends on the assumed damping. By axis, the lowest plasmons are: 0.80 eV across c and none under 8 eV (a zero at 0.23 eV is too damped) along c.", "Up to 8 eV, the mean ε₂ of the transitions between bands has local peaks of 28 at 1.6 eV and 14 at 3.4 eV. For light polarised across c, the ε₂ of the transitions between bands is already over 1 at 0.3 eV, the lowest energy that is looked at, so no onset is given. It is over 1 at the plasmon, so no clear window, in which it would stay under 1, opens there.", "At 633 nm, by axis, ε is −1.4 + 21i across c and 2.5 + 13i along c. Depending on the polarisation, it reflects 56% across c and 44% along c, a contrast of 12 points.", "Between 0.5 and 5 eV, a small sphere of it in water absorbs with its most prominent peak at 0.76 eV, where its cross-section for each volume is 11 μm² per μm³ and ε is −2.6 + 4.8i for the polarisation that absorbs most. By 5 eV that cross-section has risen further, to 56. The sphere's plasmon needs ε₁ near −3.5 and a small ε₂.", "From 0.65 eV to 0.72 eV the crystal is hyperbolic: ε₁ is negative for one polarisation and positive for another, and in both larger in size than ε₂. The loss matters least at 0.67 eV, where ε is −10 + 6.7i across c and 6.2 + 3.8i along c. Its lower end is set by the positive ε₁, and just beyond it ε is 4.2 + 4.6i along c. Its upper end is set by the negative ε₁, and just beyond it ε is −4.9 + 5.3i across c.", "The remaining notes are on the crystal's structure and ground state.", "DFT often gives a metal weak moments that the real one lacks, so this one's may not be real."]}, "run_times": {"this_property": ["r²SCAN single point with independent-particle optics (12 atoms, 432 k-points, 176 bands, k·p interpolation between the k-points, spin-polarised): 87 s on 16 vCPUs (AMD EPYC)."]}}